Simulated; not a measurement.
{"formula": "Pu2Hf2O5S2", "space_group": "I4/mmm", "property": "band gap", "method": {"name": "HSE06, without phonons or spin–orbit coupling", "program": "dft", "known_error": "We have no test on such magnets, and in our tests on four magnetic dioxides of actinides HSE06 missed the measured gap by 0.3 eV on average."}, "notes": ["HSE06 with spin–orbit coupling isn't set up here for magnets.", "Spin–orbit coupling, which is left out, splits a partly filled f shell, and may change this gap markedly.", "Coordinates of k are in the reciprocal axes of the conventional cell.", "The remaining notes are on the crystal's structure and ground state.", "A partly filled 5f shell has several states in r²SCAN, and a calculation can end in one that is up to 0.1 eV per atom above the lowest, with another gap and another ranking of the magnetic orders.", "The ground state's two gaps alone don't show whether spin–orbit coupling has inverted the bands.", "r²SCAN can give a metal moments that are too large, or that the real one lacks, and can choose the wrong order."], "caution": "Some of these results are doubtful; see the notes after them.", "values": {"band_gap_eV": 1.0, "gap_type": "direct", "valence_top_at": "zone-boundary point k = (0, 0, 1)", "conduction_bottom_at": "zone-boundary point k = (0, 0, 1)", "least_direct_gap_eV": 1.0, "band_gap_with_spin_orbit_eV": null}, "structure": {"cell": {"a": 3.972, "c": 23.737}, "sites": [["Pu", "4e", 0, 0, 0.3283], ["Hf", "4e", 0, 0, 0.0817], ["O", "2a", 0, 0, 0], ["O", "8g", 0, 0.5, 0.1045], ["S", "4e", 0, 0, 0.206]], "relaxed_in": "r²SCAN", "starting_structure": "a calculated one from the Alexandria database"}, "ground_state": {"method": "r²SCAN", "program": "dft", "energy_above_hull_meV_per_atom": 9, "band_gap_eV": 0.0, "band_gap_with_spin_orbit_eV": 0.1, "magnetic_order": "ferromagnetic", "kind_of_order_is_decided_in_this_method": false}, "notes_on_the_results": {"notes": ["Both edges belong to the majority spin.", "The valence bands are as high at Γ, to within 0.01 eV.", "HSE06's state is the lower of two that were found with the d or f orbitals filled differently, by 7 meV per atom.", "The structure was relaxed as a metal's, since r²SCAN leaves it no gap.", "The remaining notes are on the crystal's structure and ground state.", "The ground state's moments on plutonium are the spins alone, without the orbital moments that spin–orbit coupling brings. The real moments on plutonium, and their order, may be quite different, or they may vanish.", "The magnetic order is undecided, since the lowest states are too close to rank with confidence.", "r²SCAN puts the filled 5f levels of plutonium too high and the empty ones too low, which can close a gap, and then makes its magnetic order unreliable. Such salts are usually insulators, so the real crystal may well have a gap."]}, "run_times": {"this_property": ["HSE06 single point with band energies (11 atoms, 147 k-points, bands at 7 k-points, spin-polarised): 5.8 min on 16 vCPUs (Intel Xeon).", "HSE06 single point with band energies (11 atoms, 147 k-points, bands at 7 k-points, spin-polarised): 12 min on 32 vCPUs (Intel Xeon).", "PBEsol+U single point, 2 runs (11 atoms, 25 k-points, spin-polarised): 24 to 39 s each on 4 vCPUs (Intel Xeon).", "PBEsol+U search for the lowest filling of the orbitals (11 atoms, 25 k-points, spin-polarised, light settings): 4.2 min on 4 vCPUs (Intel Xeon).", "Together these used 8.1 vCPU-hours."]}}